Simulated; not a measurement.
{"reaction": "Hf(MeCp)2Me(OMe) + HF → Hf(MeCp)2F(OMe) + CH4", "what": "Exchange of Me in methoxo(methyl)bis(methylcyclopentadienyl)hafnium with HF, in the gas", "ligands": {"MeCp": "methylcyclopentadienyl", "Me": "methyl", "OMe": "methoxo"}, "about": "Each species is calculated as one uncharged molecule in vacuum, in its lowest form found, whatever its form in a real solid, liquid or vapour. Molecules are chosen to fill series, and some have never been made.", "series": ["Exchange of Me in Hf(MeCp)2Me(OMe) with a co-reactant, in the gas"], "method": {"program": "The DFT code, in Gaussian basis sets, with all electrons and scalar relativity (X2C).", "structures": "Shapes, conformers and spins were searched with the learned potential OrbMol-v2. The lowest few of each spin were then relaxed in PBE0-D3(BJ), which also gave the harmonic vibrations. That used x2c-TZVPPall on C and H, and the energies' basis on other atoms.", "energies": "Single points on those structures, each with a search for lower electronic states, in x2c-TZVPPall (quadruple zeta from K on) with added diffuse functions, and with no counterpoise correction. Open shells are unrestricted, and so is a singlet where that lowers it. Each species has the spin that is lowest in ωB97M-V, which is the main method. ωB97M(2) is a double hybrid.", "CCSD(T)": "On restricted Hartree–Fock orbitals, in x2c-TZVPPall, plus MP2's change on going to x2c-QZVPPall with added diffuse functions. Hf to Hg instead have cc-pwCVTZ-PP and cc-pwCVQZ-PP, with core potentials. The valence is correlated, with any shells just under it, and the rest is frozen. It isn't extrapolated to a complete basis.", "thermal_terms": "An ideal gas at 1 bar, of rigid rotors with PBE0-D3(BJ)'s unscaled harmonic vibrations. The entropy of modes under about 100 cm⁻¹ is damped by Grimme's formula. Only one conformer counts, so entropies and free energies of floppy molecules are rough. All the methods share these terms, and the spin–orbit shift.", "charges_and_bond_orders": "Intrinsic charges and spin populations come from the DFT code's own form of intrinsic atomic orbitals, and bond orders are Wiberg–Mayer indices in similar orbitals.", "spin_orbit_coupling": "Its shift is that of self-consistent two-component PBE0, in a triple-zeta basis with spin–orbit core potentials on heavy atoms. A light degenerate radical has its first-order lowering instead, and a free F, Cl or Br atom has its hydride's shift plus that lowering (an atom's from the DFT code's built-in PBE atom)."}, "check_against_measurements": "On 30 measured exchange enthalpies (nearly all the mean, per ligand, of replacing all of a centre's halides, methyls or hydrides with HF or water), ωB97M-V is off by a mean of 5 kJ/mol (11%), and passes the marks that were set beforehand. Its changes between like molecules are 19% off, and 58 of the 58 clear ones have the right sign. The other methods' mean errors are PBE0-D3(BJ) 15% on 32, r²SCAN-D4 10% on 32, ωB97M(2) 9.7%, CCSD(T) 7.6%. Cases that the two ωB97M functionals were probably fitted to don't count for those.", "check_of_the_search": "Of 139 random reactions that were searched again, with 2.5 times the effort and other random starts, 0 of 263 species and 2 of 32 saddles came out over 4 kJ/mol lower. The largest fall in a barrier was 41 kJ/mol (13%). The reaction enthalpies moved by a mean of 0.1 kJ/mol (0.04%). That leaves out 1 whose repeat hadn't ended.", "products_less_reactants": {"enthalpy_at_298_K_kJ_per_mol": {"ωB97M-V": -205.8, "PBE0-D3(BJ)": -199.7, "r²SCAN-D4": -217.2, "ωB97M(2)": -203.5, "CCSD(T)": -207.3}, "agreement": "The 5 values agree on its sign. They span 17 kJ/mol, or 8% of ωB97M-V's.", "its_parts_kJ_per_mol": {"ωB97M-V electronic energy": -210.0, "spin–orbit shift": 0.2, "PBE0-D3(BJ) zero-point energy": 4.9, "heating to 298 K": -0.9}, "PBE0-D3(BJ)_entropy_at_298_K_J_per_mol_K": 2, "ωB97M-V_Gibbs_energy_at_1_bar_kJ_per_mol": {"298 K": -206, "500 K": -206, "700 K": -204}, "D3(BJ)_dispersion's_part_of_PBE0's_value_kJ_per_mol": 10.4}, "barrier": {"path": "One step, in the reactant's spin, in which one molecule of the co-reactant binds to the centre, and passes a hydrogen to the leaving ligand's donor atom. No other mechanism was searched, and one may be faster. Any complex of the two reactants isn't calculated here. Where a Lewis acid meets a base such as NH3 or H2O, the barrier from their complex can be higher by 100 kJ/mol or more.", "search": "It's the lowest found in 40 tries with the learned potential OrbMol-v2, refined in PBE0-D3(BJ). Only the potential's own saddle, which lies close by, was followed downhill to both sides.", "check_against_measurements": "This kind of step is unchecked, as the check had no such case. A check on 9 measured activation energies (of β-hydride elimination from alkyls of B, Al and Ga, and of the decay of SiH4, Si2H6 and GeH4) missed its marks, as only 5 gave a saddle in PBE0. With ωB97M-V added for such saddles, 9 of the same cases give one, and ωB97M-V is off by a mean of 10 kJ/mol (6.3%), and most on Si2H6, whose saddle lies under its products. Its changes between like molecules are 83% off, and too few are clear for a verdict.", "from_the_separate_reactants_to_the_saddle_without_tunnelling": {"enthalpy_at_298_K_kJ_per_mol": {"ωB97M-V": 4.4, "PBE0-D3(BJ)": 4.4, "r²SCAN-D4": -7.6, "ωB97M(2)": 8.6, "CCSD(T)": 13.0}, "agreement": "The 5 values disagree on its sign. They span 21 kJ/mol, or 466% of ωB97M-V's.", "its_parts_kJ_per_mol": {"ωB97M-V electronic energy": 8.2, "spin–orbit shift": 0.2, "PBE0-D3(BJ) zero-point energy": 2.1, "heating to 298 K": -6.1}, "PBE0-D3(BJ)_entropy_at_298_K_J_per_mol_K": -158, "ωB97M-V_Gibbs_energy_at_1_bar_kJ_per_mol": {"298 K": 52, "500 K": 83, "700 K": 114}, "D3(BJ)_dispersion's_part_of_PBE0's_value_kJ_per_mol": -9.3}, "saddle_in_PBE0-D3(BJ)": {"imaginary_wavenumber_cm⁻¹": 363, "breaking": [{"bond": "F–H", "length_Å": 1.078, "order": 0.43}, {"bond": "Hf–C", "length_Å": 2.418, "order": 0.48}], "forming": [{"bond": "C–H", "length_Å": 1.47, "order": 0.34}, {"bond": "Hf–F", "length_Å": 2.559, "order": 0.16}], "moving_hydrogen's_intrinsic_charge_e": 0.37, "centre's_intrinsic_charge_e": 1.4, "atoms_Å": "Hf 0.000 0.000 0.000; C 0.798 -2.408 -0.060; C 1.319 -1.828 -1.235; C 1.041 -2.266 -2.631; C 2.229 -0.823 -0.833; C 2.287 -0.811 0.577; C 1.395 -1.789 1.057; H 0.057 -3.193 -0.030; H 1.154 -1.441 -3.332; H 0.031 -2.666 -2.731; H 1.738 -3.058 -2.918; H 2.778 -0.177 -1.501; H 2.916 -0.178 1.181; H 1.183 -2.003 2.093; C -0.171 1.802 1.769; C -1.215 2.085 0.862; C -2.673 2.045 1.159; C -0.613 2.415 -0.371; C 0.791 2.369 -0.219; C 1.062 1.991 1.109; H -0.302 1.475 2.789; H -2.922 1.159 1.743; H -3.262 2.029 0.241; H -2.974 2.927 1.729; H -1.137 2.656 -1.282; H 1.515 2.549 -0.997; H 2.039 1.885 1.553; C -1.730 -0.517 -1.608; H -1.791 -1.571 -1.327; H -1.950 -0.494 -2.682; H -2.547 0.017 -1.120; C -1.908 -1.938 1.627; O -1.320 -0.750 1.237; H -1.167 -2.673 1.970; H -2.475 -2.397 0.805; H -2.608 -1.765 2.453; F 0.355 0.681 -2.441; H -0.552 0.176 -2.150"}}, "rates": {"method": "Transition-state theory for this one path, with no tunnelling or recrossing, for a free precursor molecule in 100 Pa of the co-reactant. It's capped where the step or its reverse would outrun the collisions of hard spheres 5 Å across. Where the two bind by over about 90 kJ/mol, most of the precursor can be held as their complex, and reacts more slowly than this. It's the forward rate alone, in the high-pressure limit, so a small molecule at a reactor's pressure can be far slower, and a surface far faster. The rates aren't checked against measurements, and an error of 10 kJ/mol changes one 8-fold at 300 °C. The methods share their entropies, whose error can be tenfold too, and isn't in the spread.", "200 °C": {"log10_of_the_rate_per_s": {"ωB97M-V": 1.3, "PBE0-D3(BJ)": 1.3, "r²SCAN-D4": 2.6, "ωB97M(2)": 0.8, "CCSD(T)": 0.3}, "spread_across_methods_in_powers_of_ten": 2.3, "in_ωB97M-V": {"set_by": "the saddle", "ΔH_kJ_per_mol": 3, "log10_of_the_prefactor_of_exp(−ΔH/RT)_per_s": 1.6}}, "300 °C": {"log10_of_the_rate_per_s": {"ωB97M-V": 1.5, "PBE0-D3(BJ)": 1.5, "r²SCAN-D4": 2.6, "ωB97M(2)": 1.1, "CCSD(T)": 0.7}, "spread_across_methods_in_powers_of_ten": 1.9, "in_ωB97M-V": {"set_by": "the saddle", "ΔH_kJ_per_mol": 3, "log10_of_the_prefactor_of_exp(−ΔH/RT)_per_s": 1.7}}, "400 °C": {"log10_of_the_rate_per_s": {"ωB97M-V": 1.6, "PBE0-D3(BJ)": 1.6, "r²SCAN-D4": 2.5, "ωB97M(2)": 1.3, "CCSD(T)": 0.9}, "spread_across_methods_in_powers_of_ten": 1.6, "in_ωB97M-V": {"set_by": "the saddle", "ΔH_kJ_per_mol": 3, "log10_of_the_prefactor_of_exp(−ΔH/RT)_per_s": 1.8}}}, "species": [{"species": "Hf(MeCp)2Me(OMe)", "name": "methoxo(methyl)bis(methylcyclopentadienyl)hafnium", "formula": "C14H20HfO", "spin": "singlet", "starts_relaxed": {"by the learned potential": 32, "by DFT, until clearly higher": 2}, "in_PBE0-D3(BJ)": {"bonds_to_the_centre": [{"ligand": "MeCp", "count": 1, "binds": "by 5 of its 5 possible donor atoms", "distances_Å": {"Hf–C": [2.508, 2.51, 2.52, 2.522, 2.525]}, "sum_of_those_bonds'_orders": 1.16, "ligand's_intrinsic_charge_e": -0.29}, {"ligand": "MeCp", "count": 1, "binds": "by 5 of its 5 possible donor atoms", "distances_Å": {"Hf–C": [2.5, 2.523, 2.529, 2.535, 2.554]}, "sum_of_those_bonds'_orders": 1.14, "ligand's_intrinsic_charge_e": -0.3}, {"ligand": "Me", "count": 1, "distances_Å": {"Hf–C": 2.26}, "bond_order": 0.82, "relaxed_force_constant_N_per_m": 170, "ligand's_intrinsic_charge_e": -0.39}, {"ligand": "OMe", "count": 1, "distances_Å": {"Hf–O": 1.934}, "bond_order": 0.99, "relaxed_force_constant_N_per_m": 313, "ligand's_intrinsic_charge_e": -0.36}], "angles_degrees": {"C–Hf–MeCp": [104, 105], "C–Hf–O": [97], "MeCp–Hf–MeCp": [130], "MeCp–Hf–O": [107, 109]}, "centre's_charge_e": {"intrinsic": 1.33, "Bader": 2.29}, "dipole_moment_D": 2.04, "highest_filled_level_eV": -6.29, "orbital_gap_eV": 6.01, "zero_point_energy_kJ_per_mol": 790.4, "entropy_at_298_K_J_per_mol_K": 582, "strongest_harmonic_infrared_bands_[cm⁻¹,km/mol]": [[811, 141], [822, 84], [1224, 367], [2979, 123], [3051, 102]], "atoms_Å": "Hf 0.000 0.000 0.000; C 2.431 -0.615 0.109; C 1.762 -1.563 0.911; C 1.928 -1.745 2.382; C 0.950 -2.336 0.046; C 1.121 -1.867 -1.270; C 2.034 -0.794 -1.234; H 3.131 0.123 0.471; H 0.998 -2.056 2.857; H 2.259 -0.822 2.861; H 2.678 -2.512 2.593; H 0.292 -3.135 0.352; H 0.623 -2.244 -2.148; H 2.366 -0.215 -2.081; C 0.967 2.083 0.989; C -0.403 2.140 1.335; C -0.972 2.070 2.710; C -1.127 2.266 0.137; C -0.213 2.337 -0.942; C 1.083 2.240 -0.415; H 1.783 1.994 1.690; H -0.298 1.550 3.392; H -1.924 1.540 2.711; H -1.139 3.074 3.108; H -2.204 2.282 0.055; H -0.473 2.430 -1.985; H 2.003 2.256 -0.978; C -1.355 -0.337 -1.777; H -1.679 -1.383 -1.809; H -0.898 -0.114 -2.747; H -2.256 0.278 -1.695; C -1.746 -1.641 2.180; O -1.209 -0.683 1.346; H -1.254 -2.616 2.062; H -2.812 -1.782 1.966; H -1.654 -1.343 3.232"}}, {"species": "HF", "name": "hydrogen fluoride", "formula": "HF", "smiles": "F", "spin": "singlet"}, {"species": "Hf(MeCp)2F(OMe)", "name": "fluoro(methoxo)bis(methylcyclopentadienyl)hafnium", "formula": "C13H17FHfO", "spin": "singlet", "starts_relaxed": {"by the learned potential": 32, "by DFT, until clearly higher": 2}, "in_PBE0-D3(BJ)": {"bonds_to_the_centre": [{"ligand": "MeCp", "count": 1, "binds": "by 5 of its 5 possible donor atoms", "distances_Å": {"Hf–C": [2.5, 2.506, 2.508, 2.528, 2.561]}, "sum_of_those_bonds'_orders": 1.16, "ligand's_intrinsic_charge_e": -0.29}, {"ligand": "MeCp", "count": 1, "binds": "by 5 of its 5 possible donor atoms", "distances_Å": {"Hf–C": [2.521, 2.521, 2.523, 2.525, 2.565]}, "sum_of_those_bonds'_orders": 1.13, "ligand's_intrinsic_charge_e": -0.31}, {"ligand": "F", "count": 1, "distances_Å": {"Hf–F": 1.943}, "bond_order": 0.75, "relaxed_force_constant_N_per_m": 322, "ligand's_intrinsic_charge_e": -0.53}, {"ligand": "OMe", "count": 1, "distances_Å": {"Hf–O": 1.939}, "bond_order": 0.96, "relaxed_force_constant_N_per_m": 310, "ligand's_intrinsic_charge_e": -0.37}], "angles_degrees": {"F–Hf–MeCp": [104, 106], "F–Hf–O": [100], "MeCp–Hf–MeCp": [129], "MeCp–Hf–O": [106, 108]}, "centre's_charge_e": {"intrinsic": 1.49, "Bader": 2.44}, "dipole_moment_D": 2.17, "highest_filled_level_eV": -6.38, "orbital_gap_eV": 6.12, "zero_point_energy_kJ_per_mol": 702.6, "entropy_at_298_K_J_per_mol_K": 571, "strongest_harmonic_infrared_bands_[cm⁻¹,km/mol]": [[568, 79], [819, 178], [1218, 361], [2983, 122], [3054, 92]], "atoms_Å": "Hf 0.000 0.000 0.000; C 1.911 -1.119 1.174; C 1.655 0.031 1.954; C 2.575 1.183 2.157; C 0.365 -0.115 2.499; C -0.159 -1.368 2.096; C 0.799 -1.992 1.282; H 2.819 -1.309 0.621; H 3.185 1.029 3.050; H 3.244 1.309 1.306; H 2.019 2.112 2.278; H -0.141 0.616 3.112; H -1.132 -1.761 2.350; H 0.705 -2.960 0.817; C -0.441 0.289 -2.469; C -1.332 -0.727 -2.068; C -2.818 -0.655 -2.083; C -0.549 -1.825 -1.650; C 0.819 -1.506 -1.852; C 0.883 -0.198 -2.353; H -0.723 1.280 -2.794; H -3.164 0.337 -1.793; H -3.255 -1.378 -1.394; H -3.201 -0.871 -3.084; H -0.937 -2.764 -1.282; H 1.658 -2.150 -1.644; H 1.780 0.362 -2.564; F 0.864 1.733 -0.155; C -2.779 0.769 1.421; O -1.797 0.555 0.474; H -3.726 0.311 1.112; H -2.508 0.350 2.399; H -2.955 1.842 1.557"}}, {"species": "CH4", "name": "methane", "formula": "CH4", "smiles": "C", "spin": "singlet"}], "run_times": ["search over shapes, conformers and spins, with the learned potential OrbMol-v2, 4 runs (2 to 36 atoms): 10 to 341 s each on 4 vCPUs (AMD EPYC).", "PBE0-D3(BJ) relaxations and vibrations, in the DFT code, 2 runs (33 to 36 atoms): 620 to 785 s each on 16 vCPUs (AMD EPYC).", "single points in four functionals, with PBE0's charges and bond orders, in the DFT code, 3 runs (33 to 38 atoms): 200 to 256 s each on 16 vCPUs (AMD EPYC).", "PBE0-D3(BJ) relaxations and vibrations, in the DFT code, 2 runs (2 to 5 atoms): 4 to 7 s each on 4 vCPUs (AMD EPYC).", "single points in four functionals, with PBE0's charges and bond orders, in the DFT code, 2 runs (2 to 5 atoms): 9 to 14 s each on 4 vCPUs (AMD EPYC).", "PBE0 single points without and with spin–orbit coupling, in the DFT code, 3 runs (33 to 38 atoms): 18 to 21 s each on 16 vCPUs (AMD EPYC).", "CCSD(T) in a triple-zeta basis, and MP2 in a quadruple-zeta one, in the DFT code, 2 runs (33 to 36 atoms): 106 to 155 s each on one H200.", "PBE0 single points without and with spin–orbit coupling, in the DFT code, 2 runs (2 to 5 atoms): 3 s each on 4 vCPUs (AMD EPYC).", "CCSD(T) in a triple-zeta basis, and MP2 in a quadruple-zeta one, in the DFT code, 2 runs (2 to 5 atoms): 3 to 5 s each on 4 vCPUs (AMD EPYC).", "search for the saddle point, with the learned potential OrbMol-v2 (38 atoms): 1,684 s on 4 vCPUs (AMD EPYC).", "PBE0-D3(BJ) saddle search and vibrations, in the DFT code (38 atoms): 405 s on 16 vCPUs (AMD EPYC).", "CCSD(T) in a triple-zeta basis, and MP2 in a quadruple-zeta one, in the DFT code (38 atoms): 237 s on one H100."]}